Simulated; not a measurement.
{"property": "XPS core-level shifts at a defect", "host": "wurtzite AlN", "formula": "AlN", "space_group": "P6_3mc", "defect": "Hf on a site of Al next to a vacancy of Al", "symbol": "Hf_Al–v_Al(-2)", "charge": -2, "series": ["Core-level shifts of Hf in wurtzite AlN", "Core-level shifts of the host's atoms around a guest on a site of Al next to a vacancy of Al in wurtzite AlN"], "method": "Every value is calculated by DFT, and not measured, in the plane-wave PAW program VASP 6.6.1. The cell has 160 sites, on a lattice from r²SCAN in our DFT code, with one mean-value k-point, a cutoff of 410 eV and the PAW files Al_GW, Hf_sv_GW and N. The start is the lowest state of this charge in an earlier search of many sites, shapes and spins, in r²SCAN and HSE06. Its relaxation is in the meta-GGA r²SCAN, as a closed shell. That state's bonds, charges and core levels are used to choose at most three atoms, within 5.5 Å of the defect. On that structure, r²SCAN, the screened hybrid HSE06 and the GGA PBEsol give each one's binding energy as the difference of two total energies (ΔSCF), without and with a whole core hole. Its electron leaves the cell, the valence electrons relax, and the atoms and the other core electrons are held. The hole has no spin, and there is no spin–orbit coupling. Such an energy holds a constant of the PAW file, so only its shift is given, from a reference in the same supercell. Our own code aligns each cell with the perfect one by its far atoms' core levels, and takes out the potential of a charged defect's images, as Kumagai and Oba's point charges (Phys. Rev. B 89, 195205) in the crystal's calculated static permittivity. Bader charges are from critic2, with the smooth valence density summed in the whole density's basins, so they can differ from all-electron ones. The warm-ups start from neutral atoms' density, which in a charged cell draws a harmless warning from VASP's mixer (BRMIX).", "definitions": "A positive shift is to a higher binding energy. It's that between two peaks of one sample, with one Fermi level, in the limit of few defects. A defect that moves the Fermi level also moves all the peaks together, which isn't counted. A charged defect's own potential is counted, with no screening by free carriers or by a nearby defect of the other sign. The initial-state part is from the Kohn–Sham core level in the ground state, and the screening part is the rest, which is negative where the electrons screen the hole better than at the reference. The final state is the one that an SCF with a closed shell reached, and there are no satellites, widths or intensities. Few atoms lie beside a dilute defect, so a shift doesn't show that its peak could be seen. A small v is a vacancy.", "lab_check": "This method missed its lab check, whose mark was a mean miss of 25%. On 36 shifts of a host's atom with one or two known bonds changed, r²SCAN's mean miss was 0.63 eV, or 56% of the measured shifts' mean size (59% in HSE06 and 52% in PBEsol). Of the 34 that were measured at 0.3 eV or more, it gave 33 the right sign and 1 almost no shift, but it gave the smaller shift of Si–H in silicon the wrong sign. All are lines of O, C, Si, Ge or As, so no metal's line was checked, and none was measured at a lone defect in a bulk crystal. They are of the same bond at a surface, at an interface or in a film, where its strain, screening and charge differ. Our shift was too large in 13 of the 14 where our defect was charged (mostly O–H), and too small in 15 of the 22 where it was neutral. On 6 shifts between two forms of a guest, mostly in heavily doped or implanted samples, r²SCAN's mean miss was 2.55 eV (89%), with every sign right. Most of that miss is from two shifts in SiO₂ between forms of opposite charge, which it made about 2.5 times too large.", "known_error": "In our tests in r²SCAN, a cell about twice as large moved 35 shifts at 16 charged defects by a mean 0.02 eV (1.5% of their mean size) and at most 0.08, and 12 shifts at 6 neutral ones by a mean 0.04 eV (6%) and at most 0.15, at a deep defect in silicon. A cutoff of 600 eV with harder PAW files for the light elements moved 20 shifts by a mean 0.01 eV (0.7%). Like atoms' core levels in the perfect cells differ by up to 0.04 eV, and mostly by under 0.01, so a shift of under 0.1 eV means little. Searching 61 defects again, with three times the random moves, found a lower state at 7 of their 183 stable charges (4%).", "notes": ["In our tests on a few gas molecules, this PAW file for Hf, with its frozen core, made Hf 4f shifts from the HfO₂ molecule's line about 0.3 eV (19%) larger than all-electron ΔSCF's in PySCF."], "lines": [{"line": "Hf 4f", "atom": "Hf1", "which": "the defect's own Hf", "neighbours_in_r²SCAN": "5 N at 1.93 to 2.49 Å", "Bader_charge_in_r²SCAN_e": 2.27, "against": "the line of Hf_Al(+1) in the same crystal", "shift_eV": {"r²SCAN": -1.79, "HSE06": -1.79, "PBEsol": -1.74}, "agreement_between_methods": "The three methods agree on the sign. They span 0.05 eV, or 3% of their mean size.", "parts_in_r²SCAN_eV": {"initial_state": -1.74, "screening": -0.05}, "alignment_and_images_included_in_r²SCAN_eV": -1.32, "reference_sites_in_r²SCAN": [{"neighbours": "5 N at 2.02 to 2.92 Å", "Bader_charge_e": 2.23}]}, {"line": "N 1s", "atom": "N2", "which": "the N whose bonds the defect changes most, or one of several such, which is on or near a site of its own, 1.9 Å from the nearest part of the defect", "neighbours_in_r²SCAN": "2 Al at 1.80 Å and 1 Hf at 1.93 Å", "Bader_charge_in_r²SCAN_e": -2.03, "against": "the line of N in the perfect crystal", "shift_eV": {"r²SCAN": -2.09, "HSE06": -2.1, "PBEsol": -1.99}, "agreement_between_methods": "The three methods agree on the sign. They span 0.11 eV, or 5% of their mean size.", "parts_in_r²SCAN_eV": {"initial_state": -1.81, "screening": -0.28}, "alignment_and_images_included_in_r²SCAN_eV": -0.82, "reference_sites_in_r²SCAN": [{"neighbours": "4 Al at 1.89 to 1.90 Å", "Bader_charge_e": -2.4}]}, {"line": "N 1s", "atom": "N6", "which": "of the N at and around the defect, the one with the largest initial-state shift, which is on or near a site of its own, 2.1 Å from the nearest part of the defect", "neighbours_in_r²SCAN": "3 Al at 1.78 to 1.80 Å", "Bader_charge_in_r²SCAN_e": -2.32, "against": "the line of N in the perfect crystal", "shift_eV": {"r²SCAN": -2.66, "HSE06": -2.69, "PBEsol": -2.55}, "agreement_between_methods": "The three methods agree on the sign. They span 0.14 eV, or 5% of their mean size.", "parts_in_r²SCAN_eV": {"initial_state": -2.57, "screening": -0.09}, "alignment_and_images_included_in_r²SCAN_eV": -0.79, "reference_sites_in_r²SCAN": [{"neighbours": "4 Al at 1.89 to 1.90 Å", "Bader_charge_e": -2.4}]}], "structure_in_r²SCAN": {"shape": "One Hf lies 0.42 Å from a 4-fold site of Al, with 5 N at 1.93 to 2.49 Å. A 4-fold site of Al is empty, 2.70 Å from the Hf.", "largest_force_eV_per_Å": 0.03, "triplet_above_the_closed_shell_at_this_structure_and_k_point_eV": 4.03, "nearest_and_most_shifted_atoms": {"columns": "atom, x, y and z (Å from the defect's middle), Bader charge (e), and initial-state shift (eV; Al 2p, Hf 4f and N 1s) from its own site in the perfect crystal, or for one of the defect's own atoms from its reference", "rows": ["Hf1 0.745 0.432 1.040 +2.27 -1.74", "N2 -0.920 -0.538 1.133 -2.03 -1.81", "N3 0.993 0.576 -1.436 -2.30 -1.36", "N4 2.529 -0.565 0.808 -2.22 -0.77", "N5 0.783 2.483 0.805 -2.22 -0.77", "N6 -2.464 0.579 -1.659 -2.32 -2.57", "N7 -0.740 -2.445 -1.661 -2.32 -2.56", "N8 0.838 0.483 3.285 -2.28 -0.69", "Al9 0.779 0.448 -3.326 +2.39 -0.59", "Al10 2.455 -0.472 -1.101 +2.40 -1.04", "Al11 0.826 2.368 -1.103 +2.39 -1.02", "Al12 -2.294 0.462 -3.443 +2.39 -1.33", "Al13 -0.748 -2.226 -3.443 +2.39 -1.33", "N14 -0.731 -0.428 -4.066 -2.40 -0.93", "Al15 -3.814 -0.417 -1.042 +2.40 -1.39", "Al16 -2.277 -3.115 -1.040 +2.40 -1.37", "Al17 0.788 -3.122 -1.044 +2.40 -1.35", "Al18 -2.306 2.247 -1.049 +2.40 -1.34"]}, "references": {"Hf_Al(+1)": "One Hf lies on a 4-fold site of Al, with 5 N at 2.02 to 2.92 Å."}, "primitive_cell_Å": ["3.1071 0.0000 0.0000", "-1.5536 2.6908 0.0000", "0.0000 0.0000 4.9789"], "supercell_matrix": [[-4, 0, 0], [1, -2, 2], [2, 5, 0]], "nearest_image_Å": 12.4}, "run_times": ["r²SCAN relaxation in VASP, with core levels and a triplet's single point, 2 runs (159 to 160 atoms): 622 to 933 s each on 16 vCPUs (Intel Xeon).", "r²SCAN relaxation of the perfect cell in VASP, with core levels (160 atoms): 205 s on 16 vCPUs (AMD EPYC).", "r²SCAN single point in VASP, and its Bader charges in critic2, 3 runs (159 to 160 atoms): 183 to 245 s each on 16 vCPUs (AMD EPYC).", "r²SCAN single points without a core hole and with each, in VASP, from a semilocal warm-up, 3 runs (159 to 160 atoms): 305 to 1,123 s each on 16 vCPUs (AMD EPYC).", "HSE06 single point without a core hole, in VASP, from a semilocal warm-up, 3 runs (159 to 160 atoms): 627 to 735 s each on 16 vCPUs (AMD EPYC, Intel Xeon).", "HSE06 single point with a core hole, in VASP, from a semilocal warm-up, 5 runs (159 to 160 atoms): 400 to 876 s each on 16 vCPUs (AMD EPYC, Intel Xeon).", "PBEsol single points without a core hole and with each, in VASP, from a semilocal warm-up, 3 runs (159 to 160 atoms): 100 to 657 s each on 16 vCPUs (Intel Xeon).", "PBEsol single point without a core hole, in VASP, from a semilocal warm-up (160 atoms): 59 s on 16 vCPUs (Intel Xeon)."]}